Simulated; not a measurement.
{"formula": "UNH", "space_group": "R-3m", "property": "electric field gradients and quadrupole couplings", "method": {"name": "r²SCAN", "program": "dft", "known_error": "In our tests on 74 crystals, none a known magnet or with a U, 83 quadrupole couplings lay typically 10% from the measured ones, but small ones can be far off, and in four salts with nearly degenerate d orbitals Fe's Mössbauer splittings were mostly 1.6 to 3 times too large."}, "notes": ["The gradients are for atoms at rest. Vzz is the tensor's principal value of largest size. A coupling is the size of eQVzz/h, for the isotope's tabulated quadrupole moment Q (Stone, IAEA, INDC(NDS)-0833, 2021).", "Spin–orbit coupling is left out, which can move the gradients at and beside U. In our tests it moved some heavy elements' by next to nothing, and Bi's in Bi₂Se₃ by over half.", "The gradients are those of the magnetic state, whose order, uneven filling of the orbitals or slight distortion can give a site a gradient or an asymmetry that the structure's symmetry forbids. Where it makes a site's atoms differ, the largest is given. An NQR line leaves out the hyperfine field of that order, which would split it.", "Our tests had no ²H, and no ¹⁴N in a molecule. Where water or a CH₃, NH₃ or NH₄ group turns, a measured coupling is an average, and can be far smaller.", "The remaining notes are on the crystal's structure and ground state.", "A partly filled 5f shell has several states in r²SCAN, and a calculation can end in one that is up to 0.1 eV per atom above the lowest, with another gap and another ranking of the magnetic orders. In our tests, r²SCAN's volumes for metals with moments on uranium ran from 4% too small to 7% too large. In our tests against measurement, r²SCAN bound U₂N₃ too strongly, by 0.12 to 0.15 eV per atom, though it had UN's formation energy right.", "DFT can miss strong correlation in the 5f bands of uranium, so the real states at the Fermi level may be quite different.", "r²SCAN can give a metal moments that are too large, or that the real one lacks, and can choose the wrong order."], "caution": "Some of these results are doubtful; see the notes after them.", "values": {"sites": {"U": {"Vzz_1e21_V_per_m2": null}, "N": {"Vzz_1e21_V_per_m2": 0.81, "asymmetry": 0.0, "Vzz_axis": "along c (towards a neighbouring U)", "isotope": "14N", "quadrupole_coupling_size_MHz": 0.399, "highest_NQR_line_MHz": 0.299}, "H": {"Vzz_1e21_V_per_m2": 0.11, "asymmetry": 0.0, "isotope": "2H", "quadrupole_coupling_size_MHz": 0.0076, "highest_NQR_line_MHz": 0.0057}}}, "structure": {"cell": {"a": 3.827, "c": 18.571}, "sites": [["U", "6c", 0, 0, 0.2427], ["N", "6c", 0, 0, 0.1172], ["H", "6c", 0, 0, 0.3699]], "relaxed_in": "r²SCAN", "starting_structure": "a calculated one, made by putting other elements into a structure from the Materials Project or the Crystallography Open Database and relaxing it with the learned potential PET-OMat"}, "ground_state": {"method": "r²SCAN", "program": "dft", "energy_above_hull_meV_per_atom": 0, "magnetic_order": "ferromagnetic"}, "notes_on_the_results": {"notes": ["In 10²¹ V/m², Vzz comes out as +13.1 (asymmetry 0.00) at U. That isn't given as a value, since the f shell may be partly filled, and this calculation can't be relied on for which of its orbitals are filled.", "By Löwdin's projections, N's p orbital along the axis of Vzz holds 1.30 electrons, and the two across it 1.32 each on average. These counts move charge from anions to cations, so they compare only between sites with like neighbours, and to about 0.03 electron. In our tests an imbalance of under 0.2 electron followed the gradient poorly.", "At H, a coarser mesh of k-points may change the gradient by up to a quarter, or by 0.04 × 10²¹ V/m² where it is small.", "The remaining notes are on the crystal's structure and ground state.", "The ground state's moments on uranium are the spins alone, without the orbital moments that spin–orbit coupling brings. The real moments on uranium, and their order, may be quite different, and in many such metals they vanish."]}, "run_times": {"this_property": ["r²SCAN single point with electric field gradients, 2 runs (6 atoms, spin-polarised): 37 s (2,704 k-points) and 65 s (5,324 k-points) on 16 vCPUs (Intel Xeon).", "r²SCAN single point (6 atoms, 1,323 k-points, spin-polarised): 29 s on 4 vCPUs (AMD EPYC).", "Together these used 29 vCPU-minutes."]}}